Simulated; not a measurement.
{"formula": "Cu3SbSe4", "space_group": "P-43m", "property": "relaxed structure and formation energy", "method": {"name": "r²SCAN", "program": "dft", "known_error": "On compounds other than oxides and halides in our tests, it missed measured formation enthalpies by 0.06 eV per atom and volumes by 1.6% on average. Its competing phases and elements may have used one too. Put on one zero, their energies agreed within 0.13 meV per atom in nine of ten, but about one magnetic run in fifty ended in another state."}, "notes": ["The values with spin–orbit coupling rest on a further run, with no atom moved. All the others leave it out.", "The hull is built from a list of measured and predicted phases of these elements, in the same method. Most of those were relaxed by a learned potential and then loosely by DFT, which in a few left the potential's cell as it was.", "In our tests the cohesive energies of 22 transition metals missed by 0.4 eV per atom on average, and a compound carries its elements' errors in proportion.", "The states at the Fermi level are averaged over about 0.1 eV.", "The formation energy is relative to fcc Cu, rhombohedral Sb and trigonal Se.", "r²SCAN puts Cu's and Ag's filled d levels too high, so such a compound's gap is typically 0.6 to 1.1 eV too narrow, and can close."], "values": {"formation_energy_eV_per_atom": -0.231, "energy_above_hull_meV_per_atom": 0, "cohesive_energy_eV_per_atom": 3.27, "band_gap_eV": 0.0, "states_at_fermi_level_per_eV_per_atom": 0.26, "unenhanced_sommerfeld_coefficient_mJ_per_K2_per_mol_of_atoms": 0.62, "density_g_per_cm3": 5.76, "volume_Å3_per_atom": 22.64, "magnetic_order": "none", "formation_energy_with_spin_orbit_eV_per_atom": -0.229, "band_gap_with_spin_orbit_eV": 0.0, "states_at_fermi_level_with_spin_orbit_per_eV_per_atom": 0.27, "dimensions_of_bonding": 3, "is_polar": false, "nearest_neighbours_Å": {"Cu–Se": 2.4, "Sb–Se": 2.62}, "neighbours": {"Cu": "4 Se at 2.40 Å [CuSe₄ tetrahedron, angles 102 to 113°]", "Sb": "4 Se at 2.62 Å [SbSe₄ tetrahedron]", "Se": "3 Cu at 2.40 Å and 1 Sb at 2.62 Å"}, "lowest_mixture_of_other_formulas": [{"formula": "CuSe", "space_group": "P-3m1", "share_of_atoms": 0.5, "formation_energy_eV_per_atom": -0.203, "structure_is_from": "our own calculations"}, {"formula": "CuSbSe2", "space_group": "Pnma", "share_of_atoms": 0.5, "formation_energy_eV_per_atom": -0.251, "structure_is_from": "the Materials Project"}], "energy_above_that_mixture_meV_per_atom": -4}, "measured": ["Measured on Cu3SbSe4 (I-42m): band gap 0.31 eV.", "Measured on Cu3SbSe4 (I-42m): band gap 0.3 eV (direct, approximate).", "Measured on Cu3SbSe4 (I-42m): band gap 0.31 eV (300 K, reported gaps scatter widely, probably defects, absorption).", "Measured on Cu3SbSe4 (sphalerite): density 6 g/cm³ (experimental).", "Measured on Cu3SbSe4 (I-42m): density 5.77 g/cm³.", "Measured on Cu3SbSe4 (I-42m): density 6 g/cm³ (298 K, pycnometric).", "Measured on Cu3SbSe4 (I-42m): formation enthalpy -178.6 kJ/mol (powder, 298 K, EMF).", "Measured on Cu3SbSe4 (I-42m): formation enthalpy -178 kJ/mol, or -0.231 eV per atom (at 298 K, by electromotive force measurements).", "Measured on Cu3SbSe4 (I-42m): volume 22.59 Å³/atom (diffraction)."], "structure": {"cell": {"a": 5.658}, "sites": [["Cu", "3c", 0, 0.5, 0.5], ["Sb", "1a", 0, 0, 0], ["Se", "4e", 0.2671, 0.2671, 0.2671]], "relaxed_in": "r²SCAN", "before_relaxation": {"source": "a guess, made by putting other elements into a known structure and scaling its cell", "space_group": "P-43m", "cell": {"a": 5.761}, "sites": [["Cu", "3c", 0, 0.5, 0.5], ["Sb", "1a", 0, 0, 0], ["Se", "4e", 0.2527, 0.2527, 0.2527]]}}, "notes_on_the_results": {"notes": ["DFT reaches this structure both by itself and after a learned potential has taken the relaxation's first steps. No distortion of lower symmetry was looked for, except any that an order of spins or orbitals brings, so the crystal may be unstable against one.", "Through its 4 Se, Cu shares corners with 8 Cu (Cu–Se–Cu 113°) and 4 Sb. Through its 4 Se, Sb shares corners with 12 Cu.", "Another structure of this formula, a measured one (COD 8104120) in space group I-42m, lies 2 meV per atom below the crystal, which counts as a tie, and has nearly the same volume.", "No lower state came from starting with parallel spins.", "It has no gap, as the valence and conduction bands overlap, by at least 0.64 eV.", "With spin–orbit coupling it has no gap, as the valence and conduction bands overlap by at least 0.65 eV. Without it there is none, as they overlap by at least 0.64 eV. The two overlaps come from different k-points, so a change in them needn't all be the coupling's."]}, "run_times": {"relaxation_and_ground_state": ["The learned potential PET-MAD, first guess at the structure, which DFT may not use (8 atoms): 11 s on 4 vCPUs (Intel Xeon).", "r²SCAN single point, 6 runs (8 atoms): from 11 s (256 k-points, light settings) to 15 s (256 k-points, spin-polarised, light settings) on 4 vCPUs (AMD EPYC), summing to 82 s.", "r²SCAN relaxation, 2 runs (8 atoms): 11 s (5×5×5 k-mesh, 4 steps) and 14 s (256 k-points, 3 steps) on 4 vCPUs (AMD EPYC).", "r²SCAN single point with band energies, 3 runs (8 atoms, 256 k-points): from 12 s (bands at 14 k-points) to 20 s (bands at 55 k-points) on 4 vCPUs (AMD EPYC), summing to 45 s.", "r²SCAN single point with band energies (8 atoms, 256 k-points, bands at 177 k-points): 13 s on 16 vCPUs (AMD EPYC).", "r²SCAN single point with density of states (8 atoms, 5×5×5 k-mesh, 10×10×10 k-mesh for the density of states): 13 s on 4 vCPUs (AMD EPYC).", "r²SCAN+SOC single point with density of states (8 atoms, 5×5×5 k-mesh, 10×10×10 k-mesh for the density of states): 16 s on 16 vCPUs (AMD EPYC).", "r²SCAN+SOC single point with band energies (8 atoms, 5×5×5 k-mesh, bands at 9 k-points): 31 s on 4 vCPUs (AMD EPYC).", "Together these used 22 vCPU-minutes."]}}